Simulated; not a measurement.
{"formula": "La4NiSn2", "space_group": "P2_1/m", "property": "Mössbauer parameters", "of": {"nucleus": "119Sn"}, "method": {"name": "r²SCAN", "program": "dft", "known_error": "In our tests its isomer shifts missed 27 measured ones by 0.12 mm/s on average, and its splittings were typically a quarter off, and too large for tin(II)."}, "notes": ["The parameters are for atoms at rest. Velocities are for the γ ray of 23.87 keV. The splitting has the sign of eQVzz, for the excited level's tabulated quadrupole moment Q of −132 mb (Stone, IAEA, INDC(NDS)-0833, 2021). A site's number counts its element's sites in the structure's order.", "The isomer shift is against CaSnO₃ or SnO₂, from the density at the nucleus by a straight line that is fitted to the measured shifts of 27 sites. How well it ranks similar crystals hasn't been tested.", "Spin–orbit coupling is left out, which can move the gradients at and beside Sn. In our tests it moved some heavy elements' by next to nothing, and Bi's in Bi₂Se₃ by over half.", "Where the asymmetry is near 1, the signs and Vzz's axis say little."], "values": {"sites": {"Sn1": {"isomer_shift_mm_per_s": 1.84, "quadrupole_splitting_mm_per_s": 0.75, "Vzz_1e21_V_per_m2": -8.17, "asymmetry": 0.82, "Vzz_axis": "at 83° to its shortest bond (to Ni)"}, "Sn2": {"isomer_shift_mm_per_s": 1.91, "quadrupole_splitting_mm_per_s": -0.85, "Vzz_1e21_V_per_m2": 9.31, "asymmetry": 0.8, "Vzz_axis": "at 51° to its shortest bond (to La)"}}, "mean_isomer_shift_mm_per_s": 1.87}, "structure": {"cell": {"a": 6.649, "b": 7.085, "c": 9.697, "beta": 105.86}, "sites": [["La", "2e", 0.1965, 0.25, 0.1003], ["La", "2e", 0.7108, 0.25, 0.5988], ["La", "4f", 0.2744, 0.0029, 0.7534], ["Ni", "2e", 0.4692, 0.25, 0.3453], ["Sn", "2e", 0.1471, 0.25, 0.4432], ["Sn", "2e", 0.6859, 0.25, 0.9426]], "relaxed_in": "r²SCAN", "starting_structure": "a calculated one from the Alexandria database"}, "ground_state": {"method": "r²SCAN", "program": "dft", "energy_above_hull_meV_per_atom": 71, "magnetic_order": "none"}, "notes_on_the_results": {"notes": ["By Löwdin's projections, Sn1's valence shell holds 1.41 s and 3.19 p electrons, of which the p orbital along the axis of Vzz holds 1.10 electrons, and the two across it 1.04 each on average; Sn2's valence shell holds 1.41 s and 3.21 p electrons, of which the p orbital along the axis of Vzz holds 1.03 electrons, and the two across it 1.09 each on average. These counts move charge from anions to cations, so they compare only between sites with like neighbours, and to about 0.03 electron. In our tests an imbalance of under 0.2 electron followed the gradient poorly. In a few test crystals an s electron was worth about +3.6 mm/s of shift, and a p electron −0.4."]}, "run_times": {"this_property": ["r²SCAN single point with electric field gradients, 2 runs (14 atoms): 54 s (192 k-points) and 64 s (420 k-points) on 16 vCPUs (Intel Xeon).", "r²SCAN single point (14 atoms, 192 k-points): 59 s on 16 vCPUs (Intel Xeon).", "Together these used 47 vCPU-minutes."]}}